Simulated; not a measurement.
{"material": "amorphous Ge₁₈Se₇₀Te₁₂", "nominal_atomic_percent": {"Ge": 18.0, "Se": 70.0, "Te": 12.0}, "how_its_cells_were_made": "A learned potential (a NEP) cooled 6 melts of about 100 atoms (starting temperature 1200 K) at 0.7 K/ps, under 0.3 GPa, and another, PET-MAD, annealed them. VASP, in r²SCAN+rVV10 without spin, then relaxed each glass's atoms and volume at 0 K. The melts were cooled under a load, which was chosen to bring six trial glasses near their measured densities. So fast a quench leaves more disorder than a real glass has, and the composition may really crystallise or unmix.", "cell": "Number 3 of 6. One cell's values scatter about the glass's.", "atoms_in_the_cell": {"Ge": 18, "Se": 70, "Te": 12}, "structure": {"method": "A learned potential's quench, last relaxed in r²SCAN+rVV10 by our DFT code.", "cubic_cell_side_angstrom": 14.62, "positions_angstrom": {"Ge": [[3.99, 10.4, 11.95], [0.28, 6.12, 9.75], [3.29, 0.87, 2.62], [8.17, 11.47, 9.47], [8.51, 7.79, 9.07], [14.57, 9.24, 1.31], [3.34, 8.18, 2.07], [2.86, 7.53, 10.48], [10.5, 1.12, 4.31], [14.43, 0.81, 10.65], [5.96, 2.74, 0.49], [6.33, 7.06, 3.34], [4.81, 12.98, 13.24], [7.69, 5.18, 13.2], [1.01, 10.69, 4.9], [12.5, 6.09, 7.33], [11.22, 3.68, 5.95], [10.92, 12.87, 9.96]], "Se": [[10.85, 13.54, 5.16], [7.56, 7.53, 13.27], [0.7, 8.44, 10.11], [5.67, 2.71, 6.53], [2.63, 0.4, 0.38], [6.37, 12.46, 8.27], [12.75, 8.79, 12.74], [8.11, 5.5, 3.64], [8.95, 12.51, 4.33], [2.71, 1.78, 9.36], [14.25, 10.25, 13.77], [12.58, 12.27, 11.52], [10.18, 11.37, 8.23], [2.32, 5.22, 10.57], [11.16, 1.49, 0.78], [9.69, 4.48, 12.09], [7.79, 4.26, 0.75], [6.15, 11.07, 12.74], [7.56, 5.71, 9.76], [0.73, 12.84, 5.88], [8.95, 2.27, 11.6], [0.94, 11.05, 2.48], [10.65, 9.74, 13.32], [4.95, 14.53, 11.42], [1.81, 2.04, 4.0], [12.7, 6.17, 14.62], [3.2, 9.92, 5.42], [11.97, 12.64, 1.59], [2.73, 7.82, 4.42], [8.94, 12.8, 11.29], [11.51, 5.94, 5.17], [10.66, 7.44, 10.08], [5.24, 2.34, 2.7], [1.23, 2.04, 12.12], [14.37, 5.41, 13.07], [0.05, 13.02, 10.69], [5.93, 13.81, 0.58], [5.01, 6.61, 1.45], [0.21, 5.65, 7.41], [7.82, 14.08, 7.24], [5.74, 4.33, 12.07], [14.0, 9.17, 5.66], [0.33, 0.01, 0.56], [12.11, 8.18, 8.42], [5.15, 6.6, 5.37], [4.28, 3.81, 13.84], [7.03, 0.89, 14.02], [12.59, 2.2, 4.65], [8.52, 8.01, 6.7], [3.71, 13.33, 3.49], [4.29, 7.94, 8.61], [12.61, 4.49, 1.69], [12.14, 1.35, 11.04], [3.88, 8.1, 12.52], [9.33, 1.22, 2.25], [7.26, 9.42, 10.21], [2.7, 11.92, 13.3], [9.18, 2.53, 5.74], [0.55, 1.51, 8.48], [4.08, 10.41, 1.72], [7.1, 9.33, 3.48], [11.43, 14.0, 14.37], [1.48, 7.45, 0.83], [11.4, 4.21, 8.28], [11.49, 0.36, 9.0], [3.65, 10.92, 9.71], [13.21, 5.01, 11.03], [12.53, 8.4, 2.24], [6.36, 9.97, 1.33], [8.42, 1.91, 9.39]], "Te": [[7.48, 5.69, 6.17], [9.43, 8.15, 0.26], [5.23, 5.59, 8.63], [14.31, 5.24, 3.49], [5.8, 2.11, 8.96], [3.12, 13.71, 9.76], [6.46, 0.41, 5.39], [2.1, 4.29, 2.74], [14.3, 2.29, 14.14], [9.87, 11.36, 2.14], [3.22, 13.46, 6.0], [12.07, 10.05, 4.13]]}}, "density": {"method": "The volume that VASP's r²SCAN+rVV10 gave after the learned potential's quench.", "known_error": "It was about 4% under the measured density in 32 chalcogenide glasses and films.", "g_per_cm3": 4.45}, "thermal_conductivity": {"method": "Calculated by the harmonic theory of Allen and Feldman, in r²SCAN+rVV10 without spin, by our plane-wave PAW DFT code. That relaxed the cell's atoms again at its volume, to 0.003 eV/Å, and found its force constants by perturbation theory, at 300 eV and Γ. They were interpolated to 4×4×4 wavevectors, with the long-ranged forces of the Born charges. A mode's diffusivity sums its couplings to the others by the heat flux, and we gave that sum's delta function a Gaussian's standard deviation of 0.36 meV, which is four spacings of the lower half of the modes. The modes have Bose–Einstein statistics, and the structure is frozen at every temperature. Anharmonicity, the long free paths of sound waves, any electrons' heat and a film's interfaces are left out.", "known_error": "It usually reads low, and it failed its check on changes. For about 35 chalcogenide glasses and films at room temperature, it gave a median of about 0.75 of the measured value, and 0.6 to 1.15 for eight in ten. Most bulk selenides read about 0.7, as did Ge₂Sb₂Te₅, the best-measured film, while one laboratory's films and two Te-rich glasses mostly read high. It followed the changes among bulk Ge–Ga–Se glasses, but among like tellurides it did worse than assuming none. Other temperatures are unchecked, and many such glasses soften or crystallise below 600 K.", "at_300_k_w_per_m_k": 0.125, "along_x_y_and_z_at_300_k_w_per_m_k": [0.132, 0.134, 0.11], "by_temperature_w_per_m_k": {"100 K": 0.115, "150 K": 0.121, "200 K": 0.123, "250 K": 0.124, "300 K": 0.125, "400 K": 0.126, "500 K": 0.126, "600 K": 0.126}}, "dielectric_response": {"method": "Perturbation theory in r²SCAN+rVV10 by our DFT code, on one shifted k-point, with the ions' part from the harmonic modes at Γ. One soft mode can dominate that part in a cell.", "known_error": "These weren't checked against measurements, and defect levels in a quenched cell's gap can inflate them. In 99 chalcogenide cells the electronic constant was a median 6% above that of a method in VASP, and the static one 9%. In this cell, the program warned that the k-points may be too few for this response.", "electronic_dielectric_constant": 7.64, "static_dielectric_constant": 11.2, "mean_born_charges_e": {"Ge": 2.41, "Se": -0.76, "Te": 0.82}}, "run_times": ["r²SCAN+rVV10 relaxation, perturbation theory with a field and Allen–Feldman sums in our DFT code (100 atoms): 1,180 s on 16 vCPUs (AMD EPYC)."]}